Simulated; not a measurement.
{"series": "cyclo[C(CHC)CCCHCH]* → cyclo[CCCCHCH]* + CHC* on Ru(10-15)", "what_changes": "the layer that covers the face", "about": "These values are gathered from the members' own records, and the series may have further members that aren't given here. A pair of members is compared in the methods that have both. The methods disagree on it if two put it in opposite orders, each by more than any stated margin, and it's otherwise too close to tell if one is within that margin. Signs are counted likewise. A percentage is null where the mean size is within the margin. Agreement between methods doesn't show that they're right.", "quantities": [{"quantity": "the top above the reactants, in eV", "methods_and_checks": ["Plane-wave PAW DFT. rev-vdW-DF2 made the structures and vibrations, from starts that learned potentials proposed, and r²SCAN+rVV10, optB88-vdW and RPBE are single points on those structures. optB88-vdW is close kin to rev-vdW-DF2, so their agreement shows little. RPBE has no dispersion, so it binds large fragments too weakly, to the slab and to each other. A star marks what is adsorbed. Energies are electronic, with no zero-point energy unless they say so. PET-MAD ran with D3 dispersion. A covered cell keeps its whole layer, and no barrier to getting through that is counted. Against 15 barriers of small molecules on Ru, Rh, Ir and NiAl, derived from measurements (three are those of functionals that match molecular beams, one of them RPBE), the mean absolute error was 0.41 eV (46% of the mean size) in rev-vdW-DF2, 0.50 (55%) in r²SCAN+rVV10, 0.35 (39%) in optB88-vdW and 0.16 (18%) in RPBE. On average rev-vdW-DF2 put the 7 from the gas 0.56 eV (77%) too low, the 5 splittings on the surface 0.29 eV (31%) too low and the 3 recombinations 0.28 eV (22%) too high. In rev-vdW-DF2, 29 differences between them of over 0.2 eV (0.87 on average) were 58% off, and 86% had the right sign. So rev-vdW-DF2 missed our pass mark (0.2 eV and 25%, with differences under 50% off and 85% right in sign). RPBE met it. Trends between faces are barely tested. No measured case had a halogen, a precursor or a large ligand, or was on Mo or a silicide. That check is of clean faces. Among spectators only two values were checked, water's binding among O on Ru and CO's barrier to burning among O on Rh (with 0.44 of a layer, against the measured 0.5), and the mean absolute error was 0.18 eV (20% of the mean size) in rev-vdW-DF2, 0.33 (37%) in r²SCAN+rVV10, 0.18 (21%) in optB88-vdW and 0.27 (30%) in RPBE. These are too few for a pass."], "members": [{"member": "none", "rev-vdW-DF2": 1.14, "r²SCAN+rVV10": 1.21, "optB88-vdW": 1.17, "RPBE": 1.13}, {"member": "O*, 12 in the cell, or 8.9 a nm²", "note": "Its own record lists doubts. ", "rev-vdW-DF2": 1.5, "r²SCAN+rVV10": 1.57, "optB88-vdW": 1.52, "RPBE": 1.48}], "agreement": {"margin": 0.05, "all methods but RPBE": {"on_each_member's_sign": {"agree": 2, "disagree": 0}, "on_each_pair's_order": {"agree": 1, "disagree": 0}}, "all methods": {"on_each_member's_sign": {"agree": 2, "disagree": 0}, "on_each_pair's_order": {"agree": 1, "disagree": 0}}, "r²SCAN+rVV10 against rev-vdW-DF2": {"on_each_member's_sign": {"agree": 2, "disagree": 0}, "on_each_pair's_order": {"agree": 1, "disagree": 0}, "mean_difference": 0.07, "mean_absolute_difference_as_percent_of_the_mean_size": 5.3, "mean_absolute_difference_in_changes_between_members_as_percent_of_their_mean_size": 0.0}, "optB88-vdW against rev-vdW-DF2": {"on_each_member's_sign": {"agree": 2, "disagree": 0}, "on_each_pair's_order": {"agree": 1, "disagree": 0}, "mean_difference": 0.025, "mean_absolute_difference_as_percent_of_the_mean_size": 1.9, "mean_absolute_difference_in_changes_between_members_as_percent_of_their_mean_size": 2.8}, "RPBE against rev-vdW-DF2": {"on_each_member's_sign": {"agree": 2, "disagree": 0}, "on_each_pair's_order": {"agree": 1, "disagree": 0}, "mean_difference": -0.015, "mean_absolute_difference_as_percent_of_the_mean_size": 1.1, "mean_absolute_difference_in_changes_between_members_as_percent_of_their_mean_size": 2.8}}}]}